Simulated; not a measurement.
{"formula": "Nb3Mn4Al", "space_group": "P4/mmm", "property": "relaxed structure and formation energy", "method": {"name": "r²SCAN", "program": "dft", "known_error": "On magnetic metals in our tests, it missed measured formation enthalpies by 0.08 eV per atom and volumes by 2% on average. Its competing phases and elements may have used any of our builds. Put on one zero, their energies agreed within 0.13 meV per atom in nine of ten, but about one magnetic run in fifty ended in another state."}, "notes": ["A learned potential took the relaxation's first steps, and DFT finished it. No distortion of lower symmetry was looked for, except any that an order of spins or orbitals brings, so the crystal may be unstable against one.", "The hull is built from a list of measured and predicted phases of these elements, in the same method. Most of those were relaxed by a learned potential and then loosely by DFT, which in a few left the potential's cell as it was.", "In our tests the cohesive energies of 22 transition metals missed by 0.4 eV per atom on average, and a compound carries its elements' errors in proportion.", "The states at the Fermi level are averaged over about 0.1 eV.", "A label such as Nb1 counts that element's sites, in the structure's order.", "The formation energy is relative to bcc Nb, antiferromagnetic δ-Mn (lower in r²SCAN than its usual form) and fcc Al.", "Our list of phases has no other structure of this formula, so none was compared.", "r²SCAN can give a metal moments that are too large, or that the real one lacks, and can choose the wrong order.", "r²SCAN's large moments on Mn made several metals' volumes over 5% too large in our tests."], "caution": "Some of these results are doubtful; see the notes after them.", "values": {"formation_energy_eV_per_atom": -0.038, "energy_above_hull_meV_per_atom": 115, "cohesive_energy_eV_per_atom": 4.51, "band_gap_eV": 0.0, "states_at_fermi_level_per_eV_per_atom": 0.41, "unenhanced_sommerfeld_coefficient_mJ_per_K2_per_mol_of_atoms": 0.96, "density_g_per_cm3": 7.4, "volume_Å3_per_atom": 14.74, "magnetic_order": "antiferromagnetic", "kind_of_order_is_decided_in_this_method": false, "net_moment_μB_per_formula_unit": 0.0, "dimensions_of_bonding": 3, "is_polar": false, "nearest_neighbours_Å": {"Nb–Mn": 2.64, "Mn–Al": 2.66}, "neighbours": {"Nb1": "8 Mn at 2.65 Å and 6 Nb (2 at 3.05 and 4 at 3.06 Å)", "Nb2": "8 Mn (4 at 2.64 and 4 at 2.76 Å) and 5 Nb (1 at 3.05 and 4 at 3.06 Å)", "Mn1": "8 Nb (4 at 2.64 and 4 at 2.65 Å) and 5 Mn (4 at 3.06 and 1 at 3.07 Å)", "Mn2": "4 Al at 2.66 Å, 4 Nb at 2.76 Å and 5 Mn (4 at 3.06 and 1 at 3.10 Å)", "Al": "8 Mn at 2.66 Å and 4 Al at 3.06 Å"}, "shortest_distances_of_other_pairs_Å": {"Nb–Al": 3.27}, "lowest_mixture_of_other_formulas": [{"formula": "Nb2Mn3Al", "space_group": "P6_3/mmc", "share_of_atoms": 0.5, "formation_energy_eV_per_atom": -0.19, "structure_is_from": "Alexandria"}, {"formula": "NbMn2", "space_group": "Ama2", "share_of_atoms": 0.375, "formation_energy_eV_per_atom": -0.037}, {"formula": "Nb2Al", "space_group": "P4_2/mnm", "share_of_atoms": 0.125, "formation_energy_eV_per_atom": -0.349, "structure_is_from": "the Materials Project"}], "energy_above_that_mixture_meV_per_atom": 115}, "structure": {"cell": {"a": 3.056, "c": 12.629}, "sites": [["Nb", "1a", 0, 0, 0], ["Nb", "2g", 0, 0, 0.2412], ["Mn", "2h", 0.5, 0.5, 0.1214], ["Mn", "2h", 0.5, 0.5, 0.3772], ["Al", "1b", 0, 0, 0.5]], "relaxed_in": "r²SCAN", "before_relaxation": {"source": "a calculated one from the Alexandria database", "space_group": "P4/mmm", "cell": {"a": 3.072, "c": 11.918}, "sites": [["Nb", "1a", 0, 0, 0], ["Nb", "2g", 0, 0, 0.2593], ["Mn", "2h", 0.5, 0.5, 0.1279], ["Mn", "2h", 0.5, 0.5, 0.3814], ["Al", "1b", 0, 0, 0.5]]}}, "notes_on_the_results": {"notes": ["The magnetic order is undecided, since the lowest states are too close to rank with confidence."]}, "run_times": {"relaxation_and_ground_state": ["The learned potential PET-OMat, first guess at the structure, which DFT may not use (8 atoms): 7 s on 4 vCPUs (AMD EPYC).", "r²SCAN single point, 4 runs (8 atoms, spin-polarised): from 23 s (324 k-points, light settings) to 2.7 min (98 k-points) on 4 vCPUs, summing to 4.4 min.", "r²SCAN relaxation, 7 runs (spin-polarised): from 11 s (16 atoms, 144 k-points, 5 steps) to 20 s (8 atoms, 256 k-points, 13 steps) on 16 vCPUs (AMD EPYC), summing to 1.7 min.", "r²SCAN single point, 22 runs (spin-polarised): from 15 s (8 atoms, 392 k-points, light settings) to 63 s (16 atoms, 196 k-points, light settings) on 4 vCPUs, summing to 12 min.", "r²SCAN single point, 9 runs (16 atoms, spin-polarised): from 11 s to 31 s (both of those: 200 k-points, light settings) on 16 vCPUs, summing to 2.8 min.", "r²SCAN single point with band energies (16 atoms, 392 k-points, bands at 120 k-points, spin-polarised): 34 s on 16 vCPUs (AMD EPYC).", "Together these used 2.5 vCPU-hours."]}}